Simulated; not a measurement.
{"formula": "Mg3Se2S", "space_group": "Immm", "property": "Bader charges", "method": {"name": "r²SCAN, with Bader's analysis of the density", "program": "our DFT code", "known_error": "In our tests on over 100 crystals, our DFT code's and VASP's mean charges of an element differed by 0.01 e in the median, and by about 0.3 e at most, in perchlorates, where our DFT code's match a calculation with all the electrons."}, "notes": ["A Bader charge is not an oxidation state: in a salt it's usually smaller, and in an alloy it also counts how the atoms share the space.", "Our own script averages the atoms' charges, and gives any maximum of the density on a bond between two like atoms of a non-metal or metalloid to those atoms.", "The remaining notes are on the crystal's structure and ground state.", "The gap in r²SCAN is typically 20 to 30% too narrow, by our tests."], "values": {"mean_charges_e": {"Mg": 1.7, "Se": -1.68, "S": -1.73}, "mean_basin_volumes_Å3": {"Mg": 5.9, "Se": 34.1, "S": 31.2}}, "structure": {"cell": {"a": 3.803, "b": 5.39, "c": 11.43}, "sites": [["Mg", "2a", 0, 0, 0], ["Mg", "4i", 0, 0, 0.3417], ["Se", "4j", 0.5, 0, 0.1672], ["S", "2d", 0.5, 0, 0.5]], "relaxed_in": "r²SCAN", "starting_structure": "a calculated one from the Alexandria database"}, "ground_state": {"method": "r²SCAN", "program": "our DFT code", "energy_above_hull_meV_per_atom": 18, "magnetic_order": "none"}, "run_times": {"this_property": ["Our DFT code, r²SCAN single point with Bader charges (6 atoms, 320 k-points): 9 s on 4 vCPUs (AMD EPYC)."]}}